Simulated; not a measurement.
{"formula": "InI", "space_group": "Cmcm", "property": "relaxed structure and ground state", "method": {"name": "rev-vdW-DF2", "program": "VASP 6.6.1", "in_general": "The crystal is relaxed with density functional theory in VASP, a plane-wave PAW code, using rev-vdW-DF2, a nonlocal van der Waals functional, with spin. DFT starts from a learned potential's guess (PET-MAD or PET-OMat) where that lies near the starting structure, and from the starting structure too where the guess goes far. A few collinear magnetic orders are tried wherever a moment survives, and the relaxation keeps the starting symmetry unless such an order lowers it. All this is at 0 K, for perfectly ordered crystals, without zero-point energy, spin–orbit coupling or a Hubbard U. VASP gives the energies, forces and stresses, and our own optimiser moves the atoms and the cell, with the stress corrected for the finite cutoff.", "caveats": ["Spin–orbit coupling, which is left out, may narrow this gap. In our tests on 207 iodides, pooled over methods from PBE and r²SCAN to hybrids and G₀W₀, it took 0.2 eV off the gap in the median, and up to 0.5."]}, "structure": {"cell": {"a": 4.79, "b": 12.781, "c": 4.833}, "sites": [["In", "4c", 0, 0.1015, 0.25], ["I", "4c", 0, 0.3557, 0.25]], "relaxed_in": "rev-vdW-DF2", "starting_structure": "a measured one from the Crystallography Open Database", "before_relaxation": {"space_group": "Cmcm", "cell": {"a": 4.763, "b": 12.781, "c": 4.909}, "sites": [["In", "4c", 0, 0.1014, 0.25], ["I", "4c", 0, 0.3557, 0.25]]}}, "values": {"volume_Å3_per_atom": 36.99, "density_g_per_cm3": 5.43, "formation_energy_eV_per_atom": -0.499, "band_gap_eV": 1.24, "least_direct_gap_eV": 1.24, "magnetic_order": "none"}, "measured": ["Measured at an unlisted temperature: a = 4.763 Å, b = 12.781 Å and c = 4.909 Å (Meyer and Staffel, Zeitschrift für anorganische und allgemeine Chemie 574, 114, 1989; COD 1541230). The relaxed volume is 1.0% smaller. In the measured cell, the relaxed fractional coordinates put every atom within 0.01 Å of its measured place."], "notes_on_the_results": {"notes": ["Relaxed InI: space group Cmcm, 4 atoms in the primitive cell, 36.99 Å³ per atom, 5.43 g/cm³", "Neighbours: In has 5 I (1 at 3.25 and 4 at 3.45 Å) and 2 In at 3.55 Å [2 more I at 3.95 Å]. I has 5 In (1 at 3.25 and 4 at 3.45 Å).", "Formation energy: −0.499 eV per atom, from tetragonal In (space group I4/mmm) and solid I₂ (space group Cmce).", "Magnetism: no moments survive from a start with parallel spins.", "Band gap (rev-vdW-DF2): 1.24 eV, direct, at a point near k = (0, 1, 0.33). Spin–orbit coupling, which is left out, may narrow this gap. In our tests on 207 iodides, pooled over methods from PBE and r²SCAN to hybrids and G₀W₀, it took 0.2 eV off the gap in the median, and up to 0.5. Here k is in the reciprocal axes of the conventional cell."]}, "run_times": {"this_calculation": ["VASP, rev-vdW-DF2 single point (4 atoms, 36 k-points, spin-polarised, light settings): 26 s on 16 vCPUs (AMD EPYC).", "The learned potential PET-OMat, finite-difference Hessian to precondition DFT's relaxation, 2 runs (4 atoms): 9 to 10 s each on 4 vCPUs.", "VASP, rev-vdW-DF2 relaxation, 2 runs (4 atoms): 95 s (36 k-points, 5 steps) and 2.1 min (144 k-points, 4 steps) on 16 vCPUs.", "VASP, rev-vdW-DF2 single point with band energies (4 atoms, 75 k-points, bands at 136 k-points): 60 s on 16 vCPUs (AMD EPYC).", "Together these used 83 vCPU-minutes."]}}